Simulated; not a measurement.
{"formula": "NiAuBi3", "space_group": "C2/m", "property": "Mössbauer parameters", "of": {"nucleus": "197Au"}, "method": {"name": "r²SCAN", "program": "dft", "known_error": "Those of linear gold(I) were 11 to 38% too small, and those of square-planar gold(III) up to 1.9 mm/s off, most of all where the measured one is near zero."}, "notes": ["Spin–orbit coupling is left out, which can move the gradients at and beside Au and Bi. In our tests it moved some heavy elements' by next to nothing, and Bi's in Bi₂Se₃ by over half.", "The line was fitted to shifts from −1.47 to +2.45 mm/s, so one outside that range may be further off."], "values": {"sites": {"Au": {"isomer_shift_mm_per_s": null, "quadrupole_splitting_mm_per_s": -1.29, "Vzz_1e21_V_per_m2": -11.9, "asymmetry": 0.38, "Vzz_axis": "towards a neighbouring Bi"}}}, "structure": {"cell": {"a": 15.575, "b": 4.083, "c": 7.696, "beta": 92.59}, "sites": [["Ni", "4i", 0.206, 0, 0.0602], ["Au", "4i", 0.4017, 0, 0.4632], ["Bi", "4i", 0.0734, 0, 0.2775], ["Bi", "4i", 0.2448, 0, 0.7158], ["Bi", "4i", 0.3898, 0, 0.0839]], "relaxed_in": "r²SCAN", "starting_structure": "a calculated one from the Alexandria database"}, "ground_state": {"method": "r²SCAN", "program": "dft", "energy_above_hull_meV_per_atom": 30, "magnetic_order": "none"}, "notes_on_the_results": {"notes": ["The parameters are for atoms at rest. Velocities are for the γ ray of 77.3 keV. The splitting has the sign of eQVzz, for the ground level's tabulated quadrupole moment Q of +547 mb (Stone, IAEA, INDC(NDS)-0833, 2021).", "At Au the isomer shift comes out as +2.94 mm/s.", "By Löwdin's projections in the DFT code, Au's d orbitals hold 9.71 electrons, and dxy + dx²−y² − (dxz + dyz)/2 − dz² is +0.06, with z along the axis of Vzz. These counts move charge from anions to cations, so they compare only between sites with like neighbours, and to about 0.03 electron. A positive imbalance makes Vzz more positive, but uneven p orbitals, which aren't counted, often outweigh it.", "The isomer shift is against a source in Pt, from the density at the nucleus by a straight line that is fitted to the measured shifts of 12 sites. It misses those by nearly a fifth of their range, so the shift isn't given as a value.", "The remaining notes are on the crystal's structure and ground state.", "Another structure of this formula, one from Alexandria in space group P2_1/m, lies 9 meV per atom below the crystal."]}, "run_times": {"this_property": ["r²SCAN single point with electric field gradients (10 atoms, 1,764 k-points): 69 s on 16 vCPUs (Intel Xeon).", "r²SCAN single point with electric field gradients on a coarser k-mesh as a check (10 atoms, 768 k-points): 2.4 min on 4 vCPUs (Intel Xeon).", "r²SCAN single point (10 atoms, 384 k-points): 26 s on 16 vCPUs (Intel Xeon).", "Together these used 35 vCPU-minutes."]}}